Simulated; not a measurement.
{"film": "amorphous In–Ga–Zn oxide (In:Ga:Zn = 3:2:1)", "defect": "one Cl in place of an O", "series": "Cl atoms in place of O in amorphous In–Ga–Zn oxide (In:Ga:Zn = 3:2:1), from site to site", "method": "Plane-wave PAW DFT in our DFT code, at the one k-point (¼, ¼, ¼) and at the film's own fixed lattice. r²SCAN found the structures, with the middle of a smooth cutoff at 330 eV in the searches and then at 540 eV. HSE06, DD-PBE0 and HISS are single points at those structures, at 510 eV. DD-PBE0 has 1/ε∞ = 0.267 of exact exchange, by the film's calculated ε∞, and HISS is a double range-separated hybrid. An even number of electrons was relaxed without spin, and then tested for a lower magnetic state in r²SCAN, but not in the hybrids. \"HSE06, relaxed\" is no single point, but has each structure converged again in HSE06. At each charge DFT relaxed starting structures about the site. Where a first round of those gave a form of the wanted sort, with an even number of electrons, a learned potential proposed more. The lowest form of that sort was taken, which needn't be the lowest in the cell. Where hops were searched, it then settled, step by step, into any lower minimum that it reaches with its charge kept, either over less than 0.2 eV or, if that minimum is no hop away, by a way no higher than its lowest hop. The film wasn't annealed about it. At +1 it's the ion Cl⁻ at the chosen O's site, or within 2.5 Å of it. At −1, r²SCAN searched for a form that traps two further electrons on metals, of which one lies within 4.2 Å of that site or of the ion. Where there is none, or the level (+1/−1) lies over the conduction edge, it's a shallow donor as far as this search shows, and any such trap is at most metastable. Its starts had the ion at or beside its site, so that form and level are for an ion that has had no time to diffuse away. Parting into a neutral vacancy and a distant ion is often lower, and is estimated apart, where both were calculated. That adds the vacancy's formation energy to that of the added ion that is its cell's lowest in r²SCAN, with no interaction or barrier. Charge 0 wasn't searched, since all three traps of one electron that we tested gave it to the band in a larger cell. A formation energy has the Fermi level at the same method's conduction edge, counts Cl from ½Cl₂ and O from ½O₂ at rest, and has Kumagai and Oba's correction for a charge's images. A level (q/q′) is the Fermi level at which those charges' lowest forms tie. Unless they say otherwise, levels are counted from the same method's conduction edge in the perfect cell, with its atoms at rest, so a positive one is in the band. The valence edge is that cell's highest filled level, and a level under it means that the holes would rather be in the band. Two charges' forms may lie at different places, and what is calculated from both then includes the energy of that move. The edges are from a 2×2×2 mesh through Γ. Electrons that spread over more than a quarter of the atoms are the band's, and give no value. Atoms' charges and spins, lengths and harmonic wavenumbers are r²SCAN's, the last with all but the defect's own atoms held. A free energy adds the ideal gases, those atoms' modes and an O₂'s spin states, less the chosen O's three modes for each O of the film that those atoms include or replace, and no other change in the film's vibrations or edges. To see whether the glass itself had relaxed, each of r²SCAN's forms was undone and relaxed, which can miss a gain. A form one hop away wasn't, and may include one. It's the end of a hop that was recorded, and others may end lower. In, Ga and Zn count as bonded to O, F or N within 2.65, 2.35 and 2.5 Å, and to Cl within 0.35 more. Two anions are bonded within 2.1 Å, or 2.3 with Cl. A metal's count of O leaves out an added O₂. Its bond to O is broken or made if it passes that length by 0.15 Å on both sides. Coordinates are in Å from the middle of the defect's anions, or from the O that has most of a lone hole, as are a form's distances to the chosen site and to other forms. The film's change leaves out any atom that is added or taken out, with its bonds.", "film's_making": "The film is modelled by 8 cubic, periodic and stoichiometric cells of 174 atoms, with no surface and no hydrogen of their own. A learned potential cooled each from a melt, at 10 K/ps from 1,900 to 700 K, at no pressure. r²SCAN relaxed the cells to zero pressure, though a cube keeps a shear stress of about 1 GPa, and aged them: it put a vacancy (neutral, and +2) or a proton at each O, or a hydride beside each metal atom, relaxed, undid that and relaxed again, and kept any form that was over 0.04 eV lower with no O–O or metal–metal bond. A wider search can still find lower ones. A sputtered or ALD film isn't made so, and its structure may differ.", "known_errors": "At 30 sites of ten such defects in three compositions, r²SCAN's search was repeated with up to twice the starts and other random shakes. Of their 55 forms, 51 kept their energy within 0.05 eV. The other four differed by 0.3 to 0.5 eV (20 to 35% of r²SCAN's mean gap), two each way, so a search can miss a lower form. The two that fell were among the five traps beside F or Cl, so the level (+1/−1) may well be too high, there by 0.15 eV. In cells four times as large, relaxed again in r²SCAN at the lower cutoff and with no new search, 55 formation energies moved by 0.13 eV, and 39 levels by 0.12 (root mean squares; both about 9% of that gap). Those of charged added O, of two holes and of two trapped electrons moved by up to 0.5. At the same structures, 16 r²SCAN levels differed in VASP by 0.04 eV, and 47 formation energies by 0.08 (root mean squares; 3 and 6% of that gap). At 15 sites this defect's formation energy at +1 was higher there, by 0.13 eV (9%) on average, for a reason that we haven't traced. From each method's conduction edge, 27 two-electron levels of added O, and of N, F or Cl in an O's place, lay on average 0.60 eV higher in r²SCAN than in the RPA with G₀W₀'s edge, and 0.42 higher in HSE06 (20 and 14% of G₀W₀'s gap). DD-PBE0's and HISS's differed from the RPA's by 2 and 4% of it (root mean squares).", "lab_check": "No energy or level of this defect in an amorphous film was compared with a measurement, so those and their trends with composition are unchecked. In crystals, the enthalpies of making ZnCl₂, GaCl₃ and InCl₃ from their metals' oxides and Cl₂, with O₂ given off, were compared with measured ones, at 298 K and with r²SCAN's harmonic modes. HSE06's were 0.06 eV off for each Cl (a root mean square; 25% of these small enthalpies), within our bar of 0.2 eV, r²SCAN's 28%, DD-PBE0's 24% and HISS's 9%. HSE06's changes between metals were off by 12% of the measured changes, within our bar of 50%. None has dispersion, which would lower these open crystals, so errors may cancel there. HSE06's gap of amorphous InGaZnO₄ is 21% under measured ones, and DD-PBE0's and HISS's are 8 to 9% over.", "cell": {"atoms": "In36 Ga24 Zn12 O102", "side_Å": 12.99, "film's_density_g/cm³": 6.15}, "site": "cell 3, site 141 (In2GaZn), an O that was chosen at random, apart from its cell's others", "that_O_in_the_perfect_film": {"its_metals_(and_how_many_O_each_has)": "Ga at 1.89 Å (4 O), Zn at 1.94 Å (4 O), In at 2.18 Å (6 O), In at 2.49 Å (6 O)", "Bader_charge_e": -1.31, "electron's_potential_energy_over_the_mean_at_O_eV": -0.19, "atoms_within_3.5_Å_of_it_xyz": "O 0.00 0.00 0.00; Ga 1.32 0.12 -1.34; Zn -1.92 0.03 -0.28; In 0.60 -1.82 1.04; In 0.15 1.34 2.10; O 2.53 -0.80 -0.23; O -0.26 -0.73 2.68; O 1.69 1.92 -1.21; O -1.96 -1.09 -1.93; O -2.14 2.05 -0.48; O 2.20 1.36 1.56; In -0.39 2.80 -1.35; O -0.34 1.25 -2.94; O -1.34 -2.88 0.71; O -3.02 -0.60 1.23; O 0.96 -3.10 -0.83; O 0.44 3.22 0.90; O 1.54 -0.76 -2.93"}, "cell's_gap_eV": {"r²SCAN": 1.45, "HSE06": 2.5, "DD-PBE0": 3.36, "HISS": 3.44, "HSE06, relaxed": 2.59}, "calculated_static_permittivity_in_the_correction": 14.0, "charges": [{"charge": "+1", "starting_structures": "23", "it_is": "a chloride ion", "its_anions": [{"atom": "Cl", "its_metals_(and_how_many_O_each_has)": "Zn at 2.34 Å (4 O), Ga at 2.37 Å (4 O), In at 2.74 Å (5 O), In at 2.77 Å (5 O)", "Bader_charge_e": -0.65}], "from_the_chosen_site_Å": 0.13, "film's_change": {"furthest_move": "O by 1.14 Å", "move_over_0.5_Å": "3 O, 1 In, 1 Zn and 1 Ga", "bonds_broken": "4 In–O, 1 Ga–O and 1 Zn–O", "bonds_made": "2 In–O, 1 Ga–O and 2 Zn–O"}, "atoms_within_3.5_Å_xyz": "Cl 0.00 0.00 0.00; Zn -2.30 0.16 -0.37; Ga 1.52 0.39 -1.78; In 0.18 1.59 2.23; In 0.38 -2.21 1.63; O -0.28 -0.52 2.81; O 2.78 -0.44 -0.68; O -1.91 -1.07 -1.93; O 1.73 2.15 -1.26; O 2.20 1.48 1.56; O -2.11 2.22 -0.50; O 0.89 -2.97 -0.39; O -0.18 1.32 -2.87; In -0.35 3.01 -1.33; O -1.56 -2.85 0.90; O -3.08 -0.41 1.36", "its_own_atoms'_wavenumbers_cm⁻¹": [283, 247, 183], "formation_energy_eV": {"r²SCAN": 1.66, "HSE06": 1.94, "DD-PBE0": 2.3, "HISS": 2.45, "HSE06, relaxed": 2.0}, "of_which_the_images'_correction_in_r²SCAN_eV": 0.07, "to_add_for_a_free_energy_eV": {"against": "1 bar of Cl₂ and 0.2 bar of O₂"}}, {"charge": "−1", "starting_structures": "45, of which 33 shared their charge with a band, or had no bond to hold it", "it_is": "a chloride ion, with two electrons trapped near it", "its_anions": [{"atom": "Cl", "its_metals_(and_how_many_O_each_has)": "Ga at 2.29 Å (3 O), Zn at 2.36 Å (4 O), In at 2.89 Å (5 O)", "Bader_charge_e": -0.66}], "trapped_electrons": {"of_the_highest_filled_level": "Ga with 3 O has 28% (and gains 0.85 e), In with 5 O has 9% (and gains 0.21 e)", "closest_of_those_metals": "Ga–In at 2.95 Å, against 3.51 in the perfect film"}, "from_the_chosen_site_Å": 0.38, "film's_change": {"furthest_move": "O by 1.75 Å", "move_over_0.5_Å": "4 O and 2 In", "bonds_broken": "2 In–O, 2 Ga–O and 1 Zn–O", "bonds_made": "4 In–O and 1 Zn–O"}, "atoms_within_3.5_Å_xyz": "Cl 0.00 0.00 0.00; Ga 1.58 0.52 -1.58; Zn -2.28 0.33 -0.50; O -0.17 -0.26 2.84; In 0.18 1.81 2.24; O 2.85 -0.25 -0.55; O -1.98 -0.78 -2.12; O 1.59 2.33 -1.23; In 0.56 -2.10 2.19; O 2.20 1.74 1.57; O 1.07 -2.76 -1.27; O -2.13 2.37 -0.52; O -3.02 -0.32 1.21; O -0.35 1.64 -3.04", "its_own_atoms'_wavenumbers_cm⁻¹": [299, 223, 144], "trapped_electrons'_Kohn–Sham_level_from_the_conduction_edge_eV": {"r²SCAN": -0.31, "HSE06": -0.84, "DD-PBE0": -1.61, "HISS": -1.35, "HSE06, relaxed": -0.99}, "formation_energy_eV": {"r²SCAN": 4.76, "HSE06": 4.57, "DD-PBE0": 4.2, "HISS": 4.36, "HSE06, relaxed": 4.52}, "of_which_the_images'_correction_in_r²SCAN_eV": 0.1, "to_add_for_a_free_energy_eV": {"against": "1 bar of Cl₂ and 0.2 bar of O₂"}}], "between_the_charges'_forms_in_r²SCAN_Å": {"+1 and −1": 0.3}, "levels_from_the_conduction_edge_eV": {"(+1/−1)": {"r²SCAN": 1.55, "HSE06": 1.32, "DD-PBE0": 0.95, "HISS": 0.95, "HSE06, relaxed": 1.26}}, "stablest_of_these_charges_at_the_conduction_edge,_before_any_hop": {"r²SCAN": "+1", "HSE06": "+1", "DD-PBE0": "+1", "HISS": "+1", "HSE06, relaxed": "+1"}, "those_methods_agree_on_it": true, "formation_energy_of_this_site's_bare_vacancy,_before_any_settling_elsewhere,_by_charge_eV": {"+2": {"r²SCAN": 3.78, "HSE06": 3.91, "DD-PBE0": 4.69, "HISS": 5.06, "HSE06, relaxed": 4.01}, "0": {"r²SCAN": 4.1, "HSE06": 3.87, "DD-PBE0": 3.92, "HISS": 4.36, "HSE06, relaxed": 3.87}}, "energy_of_filling_it_from_½Cl₂,_with_electrons_at_the_conduction_edge_eV": {"from charge 0 to +1": {"r²SCAN": -2.45, "HSE06": -1.93, "DD-PBE0": -1.62, "HISS": -1.91, "HSE06, relaxed": -1.87}, "from charge +2 to +1": {"r²SCAN": -2.12, "HSE06": -1.97, "DD-PBE0": -2.39, "HISS": -2.61, "HSE06, relaxed": -2.01}}, "if_it_parts_into_that_vacancy_and_a_distant_ion": {"added_ions_compared_in_this_cell": 1, "formation_energy_of_the_lowest_at_−1_eV": {"r²SCAN": -0.63, "HSE06": -0.44, "DD-PBE0": -0.85, "HISS": -1.04, "HSE06, relaxed": -0.5}, "its_sum_with_the_neutral_vacancy's_eV": {"r²SCAN": 3.47, "HSE06": 3.42, "DD-PBE0": 3.07, "HISS": 3.32, "HSE06, relaxed": 3.37}, "that_sum_over_the_searched_form_at_−1_eV": {"r²SCAN": -1.29, "HSE06": -1.15, "DD-PBE0": -1.14, "HISS": -1.04, "HSE06, relaxed": -1.15}, "level_(+1/−1)_with_that_sum,_from_the_conduction_edge_eV": {"r²SCAN": 0.91, "HSE06": 0.74, "DD-PBE0": 0.38, "HISS": 0.43, "HSE06, relaxed": 0.68}}, "notes": ["At charge +1, this is the form into which it settled while its hops were searched, 0.12 eV under the first search's lowest in r²SCAN. ", "At charge −1, in r²SCAN, the highest filled level lies within 0.55 eV of the conduction edge, so in a larger cell the band may take its electrons.", "At charge +1, the film doesn't go back once the defect is undone, but in r²SCAN stays 0.13 eV over where it began.", "In r²SCAN, HSE06, DD-PBE0, HISS and relaxed HSE06 it's a shallow donor here, unless the ion can leave its site behind, and this form at −1 is at most metastable."], "note_on_the_runs": "A run of rough relaxations has up to four, with the time of all and the steps of the longest.", "run_times": ["rough r²SCAN relaxations of a search, in our DFT code, 35 runs (174 atoms): 102 to 1,593 s each on 4 vCPUs (AMD EPYC, AMD EPYC 9755, Intel Xeon).", "relaxations with a learned potential, and not DFT (174 atoms): 6 s on one shared H100.", "r²SCAN relaxation and single point, in our DFT code, 5 runs (174 atoms): 190 to 277 s each on 8 vCPUs (AMD EPYC, AMD EPYC 9755, Intel Xeon 6975P-C).", "single points in HSE06, DD-PBE0, HISS, with the search for lower states, in our DFT code, 3 runs (174 atoms): 41 to 57 s each on one H100.", "HSE06 relaxation and single point, in our DFT code, 3 runs (174 atoms): 27 to 32 s each on one H100.", "r²SCAN force constants by finite differences, in our DFT code, 4 runs (174 atoms): 163 to 505 s each on 8 vCPUs (AMD EPYC, Intel Xeon).", "the molecule Cl₂ in each method, with its modes, in our DFT code (2 atoms): 168 s on 8 vCPUs (AMD EPYC).", "the molecule O₂ in each method, in our DFT code (2 atoms): 291 s on 8 vCPUs (AMD EPYC).", "rough r²SCAN relaxations of a search, in our DFT code (174 atoms): 66 s on 8 vCPUs (AMD EPYC).", "single points in HSE06, DD-PBE0, HISS, with the search for lower states, in our DFT code (174 atoms): 47 s on one H200.", "HSE06 relaxation and single point, in our DFT code (174 atoms): 20 s on one H200.", "single points in r²SCAN, HSE06, DD-PBE0, HISS, with the search for lower states, in our DFT code (174 atoms): 126 s on one H200.", "single points in HSE06, with the search for lower states, in our DFT code (174 atoms): 36 s on one H200."]}